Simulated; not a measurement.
{"formula": "CrUF6", "space_group": "C2/m", "property": "electric field gradients and quadrupole couplings", "method": {"name": "r²SCAN+U (U = 1 eV on Cr and 1 eV on uranium)", "program": "dft", "known_error": "In our tests on 74 crystals, none a known magnet or with a U, 83 quadrupole couplings lay typically 10% from the measured ones, but small ones can be far off, and in four salts with nearly degenerate d orbitals Fe's Mössbauer splittings were mostly 1.6 to 3 times too large."}, "notes": ["The gradients are for atoms at rest. Vzz is the tensor's principal value of largest size. A coupling is the size of eQVzz/h, for the isotope's tabulated quadrupole moment Q (Stone, IAEA, INDC(NDS)-0833, 2021). A site's number counts its element's sites in the structure's order.", "Spin–orbit coupling is left out, which can move the gradients at and beside U. In our tests it moved some heavy elements' by next to nothing, and Bi's in Bi₂Se₃ by over half.", "The gradients are those of the magnetic state, whose order, uneven filling of the orbitals or slight distortion can give a site a gradient or an asymmetry that the structure's symmetry forbids. Where it makes a site's atoms differ, the largest is given. An NQR line leaves out the hyperfine field of that order, which would split it.", "The remaining notes are on the crystal's structure and ground state.", "The ground state's moments on uranium are the spins alone, without the orbital moments that spin–orbit coupling brings. The real moments on uranium, and their order, may be quite different, or they may vanish.", "In our tests on five chlorides and bromides, the gap in r²SCAN with a U was up to 1.5 eV too narrow. We have tested no fluoride, whose gap may be several eV too narrow.", "r²SCAN+U can choose the wrong magnetic order, or give one to a crystal that really has none.", "With a U, an order of the d orbitals can distort a crystal far more than it really does."], "caution": "The crystal's structure or ground state is in some doubt; see the notes after the results.", "values": {"sites": {"Cr": {"Vzz_1e21_V_per_m2": -6.48, "asymmetry": 0.01, "Vzz_axis": "at 89° to its shortest bond (to F)", "isotope": "53Cr", "quadrupole_coupling_size_MHz": 23.5, "highest_NQR_line_MHz": 11.7}, "U": {"Vzz_1e21_V_per_m2": null}, "F1": {"Vzz_1e21_V_per_m2": 4.99, "asymmetry": 0.12}, "F2": {"Vzz_1e21_V_per_m2": 7.16, "asymmetry": 0.04}}}, "structure": {"cell": {"a": 10.32, "b": 5.922, "c": 5.854, "beta": 124.08}, "sites": [["Cr", "2a", 0, 0, 0], ["U", "2d", 0, 0.5, 0.5], ["F", "4i", 0.2569, 0, 0.3472], ["F", "8j", 0.0413, 0.2371, 0.8084]], "relaxed_in": "r²SCAN+U (U = 1 eV on Cr and 1 eV on uranium)", "starting_structure": "a calculated one from the Alexandria database"}, "ground_state": {"method": "r²SCAN+U", "program": "dft", "energy_above_hull_meV_per_atom": 85, "magnetic_order": "ferromagnetic"}, "notes_on_the_results": {"notes": ["In 10²¹ V/m², Vzz comes out as −7.79 (asymmetry 0.06) at U. That isn't given as a value, since the f shell may be partly filled, and this calculation can't be relied on for which of its orbitals are filled.", "By Löwdin's projections, Cr's d orbitals hold 4.31 electrons, and dxy + dx²−y² − (dxz + dyz)/2 − dz² is −0.65, with z along the axis of Vzz. These counts move charge from anions to cations, so they compare only between sites with like neighbours, and to about 0.03 electron. A positive imbalance makes Vzz more positive, but uneven p orbitals, which aren't counted, often outweigh it.", "The remaining notes are on the crystal's structure and ground state.", "The crystal's relaxation moved far from the starting structure.", "The crystal's relaxation began in space group I4/mmm with 8 atoms in the primitive cell, and didn't keep that symmetry.", "The electrons with a U may settle in several states, and this is the lowest that a search found in this cell."]}, "run_times": {"this_property": ["r²SCAN+U single point with electric field gradients (8 atoms, 336 k-points, spin-polarised): 14 s on 16 vCPUs (AMD EPYC).", "r²SCAN+U single point (8 atoms, 336 k-points, spin-polarised): 18 s on 16 vCPUs (AMD EPYC).", "Together these used 8.5 vCPU-minutes."]}}